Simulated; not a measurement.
{"formula": "TlCu2TaS4", "space_group": "Ama2", "property": "electronic permittivity and Born charges", "method": {"name": "HSE06 perturbation theory, with the ions held, on the structure from r²SCAN", "program": "dft", "known_error": "In our tests of HSE06 on 19 crystals without moments, the electronic permittivity was typically 2% from the measured one, and at worst 35% too low."}, "notes": ["The indices and the reflectance, at normal incidence, hold well below the gap and above the vibrations, and the polarisability is by Clausius and Mossotti's relation. A single permittivity is a mean over directions, and the single index and the reflectance follow from the mean electronic permittivity. The principal indices are listed lowest first, and the birefringence is their spread.", "Tensors have x along a and y in the plane of a and b, and a Born tensor is that of the atom at its site's listed position, with a row for each direction of the field. An element's sites are numbered in the structure's order.", "The structure's stability wasn't tested in HSE06.", "The values leave out spin–orbit coupling.", "The remaining notes are on the crystal's structure and ground state.", "r²SCAN puts Cu's and Ag's filled d levels too high, so such a compound's gap is typically 0.6 to 1.1 eV too narrow, and can close.", "With spin–orbit coupling a gap in r²SCAN is usually too narrow, so it needn't be nearer the real one than the gap without."], "caution": "Some of these results are doubtful; see the notes after them.", "structure": {"cell": {"a": 7.418, "b": 18.394, "c": 5.521}, "sites": [["Tl", "4b", 0.25, 0.1815, 0], ["Cu", "4a", 0, 0, 0.2263], ["Cu", "4b", 0.25, 0.394, 0.2082], ["Ta", "4b", 0.25, 0.3885, 0.7078], ["S", "4b", 0.25, 0.2909, 0.4538], ["S", "4b", 0.25, 0.493, 0.4713], ["S", "8c", 0, 0.394, 0.9524]], "relaxed_in": "r²SCAN", "starting_structure": "a calculated one from the Materials Project"}, "values": {"electronic_permittivity": 5.52, "refractive_index": 2.35, "principal_refractive_indices": [2.311, 2.312, 2.425], "birefringence": 0.113, "reflectance_below_the_gap": 0.162, "electronic_polarisability_Å3_per_formula_unit": 27.0, "electronic_permittivity_tensor": [[5.35, 0, 0], [0, 5.34, 0], [0, 0, 5.88]], "born_charges_e": [{"site": "Tl", "mean": 2.1, "tensor": [[2.13, 0, 0], [0, 2.14, -0.03], [0, -0.02, 2.03]]}, {"site": "Cu1", "mean": 0.25, "tensor": [[0.19, 0.19, 0], [0.2, 0.11, 0], [0, 0, 0.44]]}, {"site": "Cu2", "mean": 0.32, "tensor": [[0.48, 0, 0], [0, 0.44, -0.06], [0, -0.07, 0.04]]}, {"site": "Ta", "mean": 2.4, "tensor": [[2.16, 0, 0], [0, 2.09, 0.39], [0, 0.61, 2.95]]}, {"site": "S1", "mean": -1.71, "tensor": [[-0.8, 0, 0], [0, -2.35, -0.92], [0, -1.21, -1.99]]}, {"site": "S2", "mean": -0.95, "tensor": [[-0.43, 0, 0], [0, -1.57, 0.63], [0, 0.55, -0.84]]}, {"site": "S3", "mean": -1.2, "tensor": [[-1.86, -0.04, 0.47], [-0.03, -0.43, 0.02], [0.76, 0.16, -1.32]]}]}, "ground_state": {"method": "r²SCAN", "program": "dft", "energy_above_hull_meV_per_atom": 0, "magnetic_order": "none"}, "notes_on_the_results": {"notes": ["Those differ slightly, which adds to the error of any difference between the runs, and can by itself fail a check.", "The field's k-mesh was a little too coarse. So HSE06's response is corrected by two thirds of the change that r²SCAN shows from that mesh to a converged one, since HSE06's electronic permittivity changed by about that share in our tests. Uncorrected, the mean electronic permittivity is 5.44."]}, "run_times": {"this_property": ["HSE06 single point (16 atoms, 20 k-points): 41 s on 16 vCPUs (Intel Xeon).", "HSE06 DFPT permittivity and Born charges with their ground state (16 atoms, 20 k-points): 13 min on 32 vCPUs (Intel Xeon).", "r²SCAN DFPT permittivity and Born charges with their ground state (16 atoms, 20 k-points): 2.7 min on 16 vCPUs (Intel Xeon).", "r²SCAN DFPT permittivity and Born charges with their ground state (16 atoms, 48 k-points, further k-points of its own for the field's response): 53 s on 16 vCPUs (Intel Xeon).", "Together these used 7.8 vCPU-hours."]}}